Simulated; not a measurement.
{"series": "Ions by the loss of Br from RuOₙBr2, in the gas", "what_changes": "the number of O ligands, n", "about": "These values are gathered from the members' own records, and the series may have further members that aren't given here. A pair of members is compared in the methods that have both. The methods disagree on it if two put it in opposite orders, each by more than any stated margin, and it's otherwise too close to tell if one is within that margin. Signs are counted likewise. A percentage is null where the mean size is within the margin. Agreement between methods doesn't show that they're right.", "quantities": [{"quantity": "the threshold at 0 K of dissociative attachment, with the electron on what is lost, in eV", "methods_and_checks": ["A threshold is the least energy that an electron has to bring for the parts at rest, with no barrier or resonance calculated, and a negative one means that the step gives out energy. Single points in PySCF, in a triple-zeta basis with diffuse functions (quadruple zeta for CCSD(T)), on ωB97X-D3(BJ) structures, with a shared spin–orbit shift and, unless the value is vertical, zero-point energy. A member may never have been made. Each ion has the lowest form that any start reached. Other isomers weren't searched for, and may lie lower. Thresholds of attachment aren't checked against measurements."], "members": [{"member": "e⁻ + RuBr2 → RuBr + Br⁻", "ωB97M-V": -0.14, "PBE0-D3(BJ)": 0.12, "r²SCAN-D4": 0.29, "B2GP-PLYP-D3(BJ)": 0.07, "CCSD(T)": 0.14}, {"member": "e⁻ + RuOBr2 → RuOBr + Br⁻", "note": "The methods disagree on the spin of RuOBr2: the triplet is lower in r²SCAN-D4, by up to 0.03 eV. The relaxed RuOBr2 is taken as the singlet in every method. The methods disagree on the spin of RuOBr: the doublet is lower in ωB97M-V, by up to 0.02 eV. The relaxed RuOBr is taken as the quartet in every method. Its own record has more doubts.", "ωB97M-V": -0.37, "PBE0-D3(BJ)": -0.3, "r²SCAN-D4": -0.19, "B2GP-PLYP-D3(BJ)": 0.08, "CCSD(T)": -0.16}, {"member": "e⁻ + RuO2Br2 → RuO2Br + Br⁻", "ωB97M-V": -1.47, "PBE0-D3(BJ)": -1.3, "r²SCAN-D4": -1.19, "B2GP-PLYP-D3(BJ)": -1.08, "CCSD(T)": -1.35}], "agreement": {"margin": 0.05, "all methods": {"on_each_member's_sign": {"agree": 1, "disagree": 2}, "on_each_pair's_order": {"agree": 2, "disagree": 0, "too_close_to_tell": 1}}, "PBE0-D3(BJ) against ωB97M-V": {"on_each_member's_sign": {"agree": 2, "disagree": 1}, "on_each_pair's_order": {"agree": 3, "disagree": 0}, "mean_difference": 0.167, "mean_absolute_difference_as_percent_of_the_mean_size": 25.3, "mean_absolute_difference_in_changes_between_members_as_percent_of_their_mean_size": 14.3}, "r²SCAN-D4 against ωB97M-V": {"on_each_member's_sign": {"agree": 2, "disagree": 1}, "on_each_pair's_order": {"agree": 3, "disagree": 0}, "mean_difference": 0.297, "mean_absolute_difference_as_percent_of_the_mean_size": 44.9, "mean_absolute_difference_in_changes_between_members_as_percent_of_their_mean_size": 18.8}, "B2GP-PLYP-D3(BJ) against ωB97M-V": {"on_each_member's_sign": {"agree": 1, "disagree": 2}, "on_each_pair's_order": {"agree": 2, "disagree": 0, "too_close_to_tell": 1}, "mean_difference": 0.35, "mean_absolute_difference_as_percent_of_the_mean_size": 53.0, "mean_absolute_difference_in_changes_between_members_as_percent_of_their_mean_size": 18.0}, "CCSD(T) against ωB97M-V": {"on_each_member's_sign": {"agree": 2, "disagree": 1}, "on_each_pair's_order": {"agree": 3, "disagree": 0}, "mean_difference": 0.203, "mean_absolute_difference_as_percent_of_the_mean_size": 30.8, "mean_absolute_difference_in_changes_between_members_as_percent_of_their_mean_size": 12.0}}}, {"quantity": "the threshold at 0 K of dissociative ionisation, in eV", "methods_and_checks": ["A threshold is the least energy that an electron has to bring for the parts at rest, with no barrier or resonance calculated, and a negative one means that the step gives out energy. Single points in PySCF, in a triple-zeta basis with diffuse functions (quadruple zeta for CCSD(T)), on ωB97X-D3(BJ) structures, with a shared spin–orbit shift and, unless the value is vertical, zero-point energy. A member may never have been made. Each ion has the lowest form that any start reached. Other isomers weren't searched for, and may lie lower. The check that follows covers only the members that are marked as within it. On 16 measured thresholds of dissociative ionisation (of halomethanes, three hydrides and three carbonyls), ωB97M-V is off by a mean of 0.25 eV (2.1%), which passes the limit of 3% that was set beforehand, as do its trends."], "members": [{"member": "e⁻ + RuBr2 → RuBr⁺ + Br + 2 e⁻", "ωB97M-V": 11.33, "PBE0-D3(BJ)": 11.44, "r²SCAN-D4": 11.57, "B2GP-PLYP-D3(BJ)": 11.39, "CCSD(T)": 11.45}, {"member": "e⁻ + RuOBr2 → RuOBr⁺ + Br + 2 e⁻", "note": "The methods disagree on the spin of RuOBr2: the triplet is lower in r²SCAN-D4, by up to 0.03 eV. The relaxed RuOBr2 is taken as the singlet in every method. The methods disagree on the spin of RuOBr⁺: the quintet is lower in r²SCAN-D4, by up to 0.07 eV. The relaxed RuOBr⁺ is taken as the singlet in every method. Its own record has more doubts.", "ωB97M-V": 11.85, "PBE0-D3(BJ)": 12.1, "r²SCAN-D4": 12.37, "B2GP-PLYP-D3(BJ)": 12.01, "CCSD(T)": 11.95}, {"member": "e⁻ + RuO2Br2 → RuO2Br⁺ + Br + 2 e⁻", "note": "The singlet of RuO2Br⁺ lies too close to its triplet to be sure of its spin.", "ωB97M-V": 12.16, "PBE0-D3(BJ)": 12.15, "r²SCAN-D4": 12.12, "B2GP-PLYP-D3(BJ)": 12.25, "CCSD(T)": 12.15}], "agreement": {"margin": 0.05, "all methods": {"on_each_member's_sign": {"agree": 3, "disagree": 0}, "on_each_pair's_order": {"agree": 2, "disagree": 1}}, "PBE0-D3(BJ) against ωB97M-V": {"on_each_member's_sign": {"agree": 3, "disagree": 0}, "on_each_pair's_order": {"agree": 2, "disagree": 0, "too_close_to_tell": 1}, "mean_difference": 0.117, "mean_absolute_difference_as_percent_of_the_mean_size": 1.0, "mean_absolute_difference_in_changes_between_members_as_percent_of_their_mean_size": 31.3}, "r²SCAN-D4 against ωB97M-V": {"on_each_member's_sign": {"agree": 3, "disagree": 0}, "on_each_pair's_order": {"agree": 2, "disagree": 1}, "mean_difference": 0.24, "mean_absolute_difference_as_percent_of_the_mean_size": 2.3, "mean_absolute_difference_in_changes_between_members_as_percent_of_their_mean_size": 67.5}, "B2GP-PLYP-D3(BJ) against ωB97M-V": {"on_each_member's_sign": {"agree": 3, "disagree": 0}, "on_each_pair's_order": {"agree": 3, "disagree": 0}, "mean_difference": 0.103, "mean_absolute_difference_as_percent_of_the_mean_size": 0.9, "mean_absolute_difference_in_changes_between_members_as_percent_of_their_mean_size": 12.0}, "CCSD(T) against ωB97M-V": {"on_each_member's_sign": {"agree": 3, "disagree": 0}, "on_each_pair's_order": {"agree": 3, "disagree": 0}, "mean_difference": 0.07, "mean_absolute_difference_as_percent_of_the_mean_size": 0.7, "mean_absolute_difference_in_changes_between_members_as_percent_of_their_mean_size": 15.7}}}, {"quantity": "the threshold at 0 K of dissociative attachment, with the electron on what remains, in eV", "methods_and_checks": ["A threshold is the least energy that an electron has to bring for the parts at rest, with no barrier or resonance calculated, and a negative one means that the step gives out energy. Single points in PySCF, in a triple-zeta basis with diffuse functions (quadruple zeta for CCSD(T)), on ωB97X-D3(BJ) structures, with a shared spin–orbit shift and, unless the value is vertical, zero-point energy. A member may never have been made. Each ion has the lowest form that any start reached. Other isomers weren't searched for, and may lie lower. Thresholds of attachment aren't checked against measurements."], "members": [{"member": "e⁻ + RuBr2 → RuBr⁻ + Br", "ωB97M-V": 1.82, "PBE0-D3(BJ)": 2.03, "r²SCAN-D4": 2.09, "B2GP-PLYP-D3(BJ)": 1.89, "CCSD(T)": 1.82}, {"member": "e⁻ + RuOBr2 → RuOBr⁻ + Br", "note": "The methods disagree on the spin of RuOBr2: the triplet is lower in r²SCAN-D4, by up to 0.03 eV. The relaxed RuOBr2 is taken as the singlet in every method. CCSD(T) is unsure, since its triples move it by 0.67 eV for this value. Its own record has more doubts.", "ωB97M-V": 0.29, "PBE0-D3(BJ)": 0.47, "r²SCAN-D4": 0.74, "B2GP-PLYP-D3(BJ)": 0.89, "CCSD(T)": 0.55}, {"member": "e⁻ + RuO2Br2 → RuO2Br⁻ + Br", "ωB97M-V": -1.76, "PBE0-D3(BJ)": -1.31, "r²SCAN-D4": -0.88, "B2GP-PLYP-D3(BJ)": -0.99, "CCSD(T)": -1.44}], "agreement": {"margin": 0.05, "all methods": {"on_each_member's_sign": {"agree": 3, "disagree": 0}, "on_each_pair's_order": {"agree": 3, "disagree": 0}}, "PBE0-D3(BJ) against ωB97M-V": {"on_each_member's_sign": {"agree": 3, "disagree": 0}, "on_each_pair's_order": {"agree": 3, "disagree": 0}, "mean_difference": 0.28, "mean_absolute_difference_as_percent_of_the_mean_size": 21.7, "mean_absolute_difference_in_changes_between_members_as_percent_of_their_mean_size": 7.5}, "r²SCAN-D4 against ωB97M-V": {"on_each_member's_sign": {"agree": 3, "disagree": 0}, "on_each_pair's_order": {"agree": 3, "disagree": 0}, "mean_difference": 0.533, "mean_absolute_difference_as_percent_of_the_mean_size": 41.3, "mean_absolute_difference_in_changes_between_members_as_percent_of_their_mean_size": 17.0}, "B2GP-PLYP-D3(BJ) against ωB97M-V": {"on_each_member's_sign": {"agree": 3, "disagree": 0}, "on_each_pair's_order": {"agree": 3, "disagree": 0}, "mean_difference": 0.48, "mean_absolute_difference_as_percent_of_the_mean_size": 37.2, "mean_absolute_difference_in_changes_between_members_as_percent_of_their_mean_size": 19.6}, "CCSD(T) against ωB97M-V": {"on_each_member's_sign": {"agree": 3, "disagree": 0}, "on_each_pair's_order": {"agree": 3, "disagree": 0}, "mean_difference": 0.193, "mean_absolute_difference_as_percent_of_the_mean_size": 15.0, "mean_absolute_difference_in_changes_between_members_as_percent_of_their_mean_size": 8.9}}}]}